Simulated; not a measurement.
{"title": "A matched pair for the selective deposition of Mo: Mo(PhEt)₂, with AcOH as the inhibitor, on TiN(100) and on Al₂O₃", "precursor": "Mo(PhEt)₂ [bis(ethylbenzene)molybdenum]", "inhibitor": "AcOH [acetic acid]", "co-reactant": "H₂ [hydrogen]", "series": ["Selective deposition: each precursor, after AcOH [acetic acid], on two surfaces. The first is bare TiN(100), and the second is amorphous Al₂O₃ with 7.2 OH per nm²", "Selective deposition: Mo(PhEt)₂ [bis(ethylbenzene)molybdenum], after each inhibitor, on two surfaces. The first is bare TiN(100), and the second is amorphous Al₂O₃ with 7.2 OH per nm²"], "method": "Plane-wave PAW DFT, on periodic slabs. Learned potentials quenched any glass and proposed the poses and paths, and r²SCAN+rVV10 refined the lowest, so it gives the structures, bond lengths and charges. The other functionals' energies are single points on those structures, with hybrids only where the slab has a gap. A lower pose or path may exist, and only a few sorts of first reaction were searched. On a layer those were up to three sorts at what is left of the surface, and one attack on the inhibitor.", "known_errors": "Such calculations failed our test of whether they predict a measured selectivity. A kinetic rule, which we fixed beforehand, turned their energies into a call of growth on one surface, on the other, or with no selectivity. It was right for 22 of 50 published cases (44%), where always saying “no selectivity” is right for 25. Of the 25 selective cases it got 6 and had 3 backwards, and it called 9 of the other 25 selective. Where all the functionals agreed it was right for 19 of 38. On 24 further cases it got 11, as does that same guess. This tests the slabs, the energies and that rule together, and says nothing of any one energy's accuracy. The simpler comparisons of rates that are given here weren't tested themselves, and neither they nor the methods' agreement should be read as a forecast of whether or where a film grows. Each surface is one small, ideal patch, which is taken to stay as it is. A rate is that of the most reactive site that was found, however scarce, so a face with few such sites can seem as reactive as one with many. Steps, grain boundaries, dirt, later reactions, the precursor's decomposition in the gas and the growth of nuclei are left out, so a ratio of first steps' rates isn't a film's selectivity. This method's transition states missed our check against measurements: r²SCAN+rVV10 put 18 of 19, mostly of small molecules on silicon and metals, lower against the gas than experiments do, and was off by 0.38 eV on average (76% of their mean size, or 3.7 decades in a rate at 250 °C), and rev-vdW-DF2 by 0.30 eV (59%). A second check judged r²SCAN+rVV10's mean errors by pass marks that we fixed beforehand. Its measurements are mostly of small molecules, and its desorptions mostly of weakly bound ones, near 200 K. The 55 free-energy barriers to desorption from metals were 22% off, mostly too high, which passes, but is no better than guessing one value for all (rev-vdW-DF2 was 30% off, mostly too low, and misses). Without Au and Ag r²SCAN+rVV10's error is 32%, which would miss. The 31 on bare oxides and graphite were 18% off, which passes (rev-vdW-DF2 was 29% off, and misses). The 20 prefactors of desorption were 1.5 decades off, mostly too high, which only just passes, but is no better than guessing one value for all. The 16 free-energy barriers to a first reaction on metals were 26% off, mostly too low, which misses (rev-vdW-DF2 was 26% off, mostly too low, and misses). The 14 free-energy barriers to a layer's decomposition on metals were 51% off, mostly too high, which misses, and is no better than guessing one value for all (rev-vdW-DF2 was 50% off, and misses). The worst was four times too high, in a perfect layer that left its fragments no free site, and 3 more layers gave no value. The 10 chances that a precursor reacts at a collision were 4.2 decades off, too high in 8, which misses, and is no better than guessing one value for all (rev-vdW-DF2 was 4.0 decades off, too high in 8, and misses). About half of those references are our estimates from the dose that saturates a face, whereas the calculation is for its best site. The 12 chances that H₂ or CH₄ reacts at a collision with a metal were 1.6 decades off, too high in 12, which passes (rev-vdW-DF2 was 1.0 decades off, too high in 10, and passes). The 43 full layers' densities were 27% off, which misses. On metals the outcome was right for 42 of 43 molecules that react on heating, and 18 of 27 that leave whole, which misses. Another 5 of its slowest cases hadn't ended. No rate was checked for a precursor of Mo, Ru or Hf, on a native oxide, or for any precursor on a layer. The Al₂O₃ slab isn't in its lowest form. The values here count from the slab as it was prepared, unless they say otherwise.", "definitions": "Energies are electronic ones, in eV, with no zero-point term. A binding energy, a top and a reaction energy count from the surface and the molecule apart, and are negative where they lie lower. A reaction's top is its highest saddle, or what stands in for one, and its products may lie higher still. Its barrier is that top above the whole molecule's bound state, as it's given. No barrier was searched between that state and the gas or a path's start, so the desorption barrier is taken as the binding's size. A reaction's values are those of the site where its path was followed, and its product may lie lower at another. A table of the fastest reaction's rates takes each method's own fastest at each temperature. But on a layer each reaction's way in from the gas was followed too, and gives the top where it's the harder step. A layer's loss counts from the intact layer, with any co-reactant apart. It's that of one of the better-held molecules, so a weaker one may go sooner, and the last ones later. A method that has no value for it is given r²SCAN+rVV10's in the fates. Those and the uptakes are a freshly dosed layer's, before any co-reactant. A star marks what is bound to the surface, and ·H a molecule or ligand that has taken up a hydrogen.", "rates": {"about": "Rates are by transition-state theory, from each named method's energies on r²SCAN+rVV10's structures, with a value for each temperature. The spread is the range of the methods' logarithms. rev-vdW-DF2 and optB88-vdW are close kin, so their agreement shows little. Gases are ideal, with their translation, rigid rotation, symmetry number and spin. Calculated vibrations are r²SCAN+rVV10's harmonic ones, of the whole molecule and of the surface's light atoms that it engages. A small imaginary one counts as real, and any under 50 cm⁻¹ is raised to that. Estimated vibrations come from a rule of ours, which turns a gas's rigid motions into soft vibrations and is fitted to calculated ones, so their prefactors are only typical ones. On 919 calculated states, most of them outside that fit, it misses the free energy's thermal part by 12% on average (about 13-fold in a rate at 280 °C), and by far more with bulky ligands, so it's shifted to match a like calculated state where there is one. For a bulky precursor that is bonded or reacting on an insulator's layer, that shift instead comes from fits of ours to how tightly its structure is held, made on about 4,000 calculated states. With each face left out in turn, they miss those states' thermal part by 5% on average (about threefold in a rate at 250 °C). They're less sure in the most crowded states, and at a top that is no saddle. On a conductor's layer the same fits are used, and are less sure, since they were made on insulators. They're corrected there by half of their mean miss on the clean face, for that precursor or else for others. Every site is taken to cover 0.2 nm², to match the calculated one, to ignore its neighbours and to trap each molecule that strikes it while it's empty. Desorption follows from that by detailed balance. “At once” marks a constant over kT/h, about 10¹³ s⁻¹, where this theory fails and no spread is given. A reaction's rate is how fast an unreacted site is converted for good, if that were its only reaction. A product can fall back until its by-product leaves, or until a further step uses it up, which is assumed to take a second. Only the time that a site spends unreacted is counted, so a rate can exceed that step's. A layer's group that leaves as a molecule counts as lost only once it's in the gas. An H atom that splits off an arriving molecule on a metal is assumed not to return. The rate includes the wait for a molecule, so it can't exceed the collisions, and methods that all reach that limit may still differ on the barrier. Tunnelling, other conformers and a weakly bound molecule's free gliding are left out, so the spread isn't the whole error. These are single steps on an ideal face, and not rates of growth.", "celsius": [150, 250, 350], "pressures_Pa": {"precursor": 10, "inhibitor": 100, "co-reactant": 100}}, "surfaces": {"TiN(100)": {"is": "bare TiN(100)", "work_function_eV": {"r²SCAN+rVV10": 2.79}}, "Al₂O₃": {"is": "amorphous Al₂O₃ with 7.2 OH per nm²", "note": "This is one patch of 1.1 nm² of one glass, whose sites differ from each other and from other patches'.", "slab's_band_edges_from_the_vacuum_eV": {"r²SCAN+rVV10": {"highest_filled": -6.72, "lowest_empty": -2.13}, "HSE06-D3(BJ)": {"highest_filled": -7.6, "lowest_empty": -1.92}}}}, "precursor_on_the_clean_surfaces": {"Al₂O₃": {"whole_molecule": {"held_by": "no bond or hydrogen bond, going by distances", "shortest_distances_Å": {"its H to the face's Al": 2.77}, "bader_charge_of_the_bound_molecule_e": 0.02, "binding_energy_eV": {"r²SCAN+rVV10": -1.14, "rev-vdW-DF2": -0.96, "optB88-vdW": -1.32, "HSE06-D3(BJ)": -1.27, "spread": "0.36 eV (32%)"}, "vibrations": "calculated", "desorption": {"log10_prefactor_per_second_at_250_C": 18.2, "log10_rate_constant_per_second": {"r²SCAN+rVV10": [6.0, 8.3, 9.9], "rev-vdW-DF2": [8.1, 10.0, 11.3], "optB88-vdW": [3.8, 6.6, 8.4], "HSE06-D3(BJ)": [4.4, 7.1, 8.8], "spread": [4.3, 3.4, 2.9]}}}, "fastest_reaction_by_r²SCAN+rVV10_at_250_C": {"equation": "O–H* + Mo(PhEt)₂ → O–Mo(PhEt)(PhEt·H)*", "doubts": ["Some of these results are doubtful; see the notes after them."], "sort": "addition of the face's O–H to its PhEt ligand and its Mo", "lengths_at_its_top_Å": {"O–H, parting": 1.27, "H–C, forming": 1.35, "Mo–O, forming": 2.02}, "bader_charge_of_the_gas's_atoms_at_its_end_e": 0.69, "vibrations": "calculated", "log10_prefactor_per_second_at_250_C": 12.0, "notes_on_the_results": {"doubts": ["By r²SCAN+rVV10 at 250 °C its product mostly falls back, so its rate rests on the assumed further step, and would be higher if that is quicker.", "Its reaction energy is that of a lower form of the product, to which no way was calculated."]}}, "other_reactions": [{"equation": "Mo(PhEt)₂ → Mo(PhEt)* + PhEt", "doubts": ["Some of these results are doubtful; see the notes after them."], "notes_on_the_results": {"doubts": ["Its saddle is very loose, or another motion's."]}}]}}, "inhibitor_on_the_clean_surfaces": {"TiN(100)": {"cell": "1.16 nm², 104 atoms before the gas, 3×3 k-points and 540 eV", "doubts": ["Some of these results are doubtful; see the notes after them."], "whole_molecule": {"held_by": "1 bond between its O and the face's Ti and 1 hydrogen bond between its H and the face's N", "shortest_distances_Å": {"its O to the face's Ti": 2.17, "its H to the face's N": 1.56}, "its_most_stretched_bond": "O–H, by 9%", "bader_charge_of_the_bound_molecule_e": -0.11, "binding_energy_eV": {"r²SCAN+rVV10": -1.21, "rev-vdW-DF2": -1.04, "optB88-vdW": -1.12, "spread": "0.17 eV (14%)"}, "vibrations": "calculated", "desorption": {"log10_prefactor_per_second_at_250_C": 17.2, "log10_rate_constant_per_second": {"r²SCAN+rVV10": [3.3, 5.9, 7.7], "rev-vdW-DF2": [5.2, 7.5, 9.1], "optB88-vdW": [4.4, 6.8, 8.5], "spread": [1.9, 1.6, 1.4]}}}, "fastest_reaction_by_r²SCAN+rVV10_at_250_C": {"equation": "AcOH → OAc* + H*, by O–H scission, with the H going to the face's N", "sort": "scission of its O–H bond at the face's N", "lengths_at_its_top_Å": {"O–H, parting": 1.17, "H–N, forming": 1.35}, "bader_charge_of_the_gas's_atoms_at_its_end_e": -0.4, "reaction_energy_eV": {"r²SCAN+rVV10": -1.87, "rev-vdW-DF2": -1.57, "optB88-vdW": -1.7, "spread": "0.30 eV (16%)"}, "vibrations": "calculated"}, "notes_on_the_results": {"doubts": ["The program warned of the electronic state or energy of the bound molecule (density in vacuum)."]}}, "Al₂O₃": {"doubts": ["Some of these results are doubtful; see the notes after them."], "whole_molecule": {"held_by": "1 bond between its O and the face's Al and 1 hydrogen bond between its H and the face's O", "shortest_distances_Å": {"its O to the face's Al": 1.88, "its H to the face's O": 1.4}, "its_most_stretched_bond": "O–H, by 12%", "bader_charge_of_the_bound_molecule_e": -0.08, "binding_energy_eV": {"r²SCAN+rVV10": -1.5, "rev-vdW-DF2": -1.32, "optB88-vdW": -1.42, "HSE06-D3(BJ)": -1.42, "ωB97M-V": -1.42, "spread": "0.18 eV (12%)"}, "vibrations": "calculated", "desorption": {"log10_prefactor_per_second_at_250_C": 18.4, "log10_rate_constant_per_second": {"r²SCAN+rVV10": [1.2, 4.5, 6.7], "rev-vdW-DF2": [3.3, 6.2, 8.1], "optB88-vdW": [2.2, 7.4], "HSE06-D3(BJ)": [2.2, 7.4], "ωB97M-V": [2.2, 7.4]}}}, "fastest_reaction_by_r²SCAN+rVV10_at_250_C": {"equation": "OH* + AcOH → OAc* + H₂O", "sort": "condensation of its O–H with the face's O–H group", "lengths_at_its_top_Å": {"O–H, parting": 1.03, "H–O, forming": 1.53, "Al–O, forming": 2.64}, "reaction_energy_with_the_by_product_in_the_gas_eV": {"r²SCAN+rVV10": -0.63, "rev-vdW-DF2": -0.54, "optB88-vdW": -0.62, "HSE06-D3(BJ)": -0.71, "ωB97M-V": -0.67, "spread": "0.17 eV (27%)"}, "the_same_with_the_product_settled_to_a_lower_form_which_the_rates_do_not_use_eV": {"r²SCAN+rVV10": -0.81, "rev-vdW-DF2": -0.67, "optB88-vdW": -0.75, "HSE06-D3(BJ)": -0.77, "ωB97M-V": -0.9, "spread": "0.23 eV (28%)"}, "desorption_barrier_of_the_by_product_eV": {"r²SCAN+rVV10": 0.39, "rev-vdW-DF2": 0.35, "optB88-vdW": 0.35, "HSE06-D3(BJ)": 0.23, "ωB97M-V": 0.24, "spread": "0.16 eV (41%)"}, "vibrations": "calculated and estimated", "log10_prefactor_per_second_at_250_C": 13.4}, "other_reactions": [{"equation": "AcOH → OAc* + H*, by O–H scission", "doubts": ["Some of these results are doubtful; see the notes after them."], "r²SCAN+rVV10": {"reaction_energy_eV": -1.46}, "notes_on_the_results": {"doubts": ["At 250 °C its product mostly falls back.", "Its top is a saddle that a separate search of ours found, and wasn't converged again here.", "Its reaction energy is that of a lower form of the product, to which no way was calculated."]}}], "notes_on_the_results": {"doubts": ["One of the face's protons moved to, or well towards, another atom under the bound molecule. The binding includes that, and no barrier to it was searched for."]}}}, "inhibitor_layers": {"TiN(100)": {"form": "a layer of C₂H₃O₂ from AcOH, held by O–Ti bonds (AcOH → C₂H₃O₂* + ½ H₂)", "molecules_in_the_cell": 10, "molecules_per_nm2": 5.6, "height_Å": 4.5, "bonds_to_the_face": {"O–Ti": {"for_each_molecule": 2.0, "mean_Å": 2.05}}, "share_of_the_face_hidden_from_above": 0.87, "widest_opening_from_above_Å": 1.7, "widest_opening_with_one_missing_Å": 4.1, "energy_of_adding_the_first_eV": {"r²SCAN+rVV10": -2.52, "rev-vdW-DF2": -2.22, "optB88-vdW": -2.38, "spread": "0.30 eV (12%)"}, "loss_by_heat": {"equation": "C₂H₃O₂* → C₂H₃O* + O*", "doubts": ["An acid's layer on a metal may also decompose by C–H scission, which wasn't searched, and so may go far sooner than this.", "Some of these results are doubtful; see the notes after them."], "reaction_energy_eV": {"r²SCAN+rVV10": 1.97, "rev-vdW-DF2": 2.08, "optB88-vdW": 1.93, "spread": "0.15 eV (8%)"}, "vibrations": "calculated and estimated", "notes_on_the_results": {"doubts": ["By r²SCAN+rVV10 at 250 °C its product mostly falls back, so its rate of crossing is an upper limit on its decomposing by this path.", "In C₂H₃O₂* → C₂H₃O* + O* nothing was followed to the gas. Its products lie where the path ended, which may be far above their lowest places. So the molecule may decompose nearly as fast as it crosses that top."]}}, "loss_by_H₂": {"equation": "C₂H₃O₂* + H₂ → AcOH + H*", "doubts": ["Some of these results are doubtful; see the notes after them."], "note": "In r²SCAN+rVV10 its top is crossed far faster than this, and the rate is set by the escape of what leaves.", "reaction_energy_with_the_by_product_adsorbed_eV": {"r²SCAN+rVV10": 1.04, "rev-vdW-DF2": 1.06, "optB88-vdW": 1.09, "spread": "0.05 eV (5%)"}, "reaction_energy_with_the_by_product_in_the_gas_eV": {"r²SCAN+rVV10": 2.88, "rev-vdW-DF2": 2.73, "optB88-vdW": 2.93, "spread": "0.20 eV (7%)"}, "vibrations": "calculated", "log10_rate_per_molecule_per_second": {"r²SCAN+rVV10": [-26.1, -19.5, -15.0], "rev-vdW-DF2": [-24.4, -18.1, -13.8], "optB88-vdW": [-26.7, -20.0, -15.4], "spread": [2.3, 1.9, 1.6]}, "notes_on_the_results": {"doubts": ["Another proposed path, which might be lower, came to nothing in DFT.", "Its saddle is very loose, or another motion's."]}}}, "Al₂O₃": {"form": "a layer of C₂H₃O₂ from AcOH, held by O–Al bonds, in place of some of the face's OH (AcOH + OH* → C₂H₃O₂* + H₂O)", "height_Å": 2.7, "bonds_to_the_face": {"O–Al": {"for_each_molecule": 1.7, "mean_Å": 1.9}}, "hydrogen_bonds": {"the face's O–H to its O": {"for_each_molecule": 0.3, "mean_Å": 1.66}}, "share_of_the_face_hidden_from_above": 0.86, "widest_opening_from_above_Å": 1.9, "widest_opening_with_one_missing_Å": 3.0, "face's_protons_left_in_the_cell": {"O–H": 2}, "energy_of_adding_the_first_eV": {"r²SCAN+rVV10": -0.81, "rev-vdW-DF2": -0.65, "optB88-vdW": -0.74, "HSE06-D3(BJ)": -0.77, "ωB97M-V": -0.88, "spread": "0.23 eV (28%)"}, "loss_by_heat": {"equation": "C₂H₃O₂* + H* → AcOH", "doubts": ["Some of these results are doubtful; see the notes after them."], "reaction_energy_with_the_by_product_in_the_gas_eV": {"r²SCAN+rVV10": 1.82, "rev-vdW-DF2": 1.57, "optB88-vdW": 1.78, "HSE06-D3(BJ)": 1.63, "ωB97M-V": 1.86, "spread": "0.29 eV (16%)"}, "vibrations": "calculated and estimated", "notes_on_the_results": {"doubts": ["Its top has no imaginary vibration among the atoms that were moved, so it's very flat, or needs more of the face to move.", "Bonds other than its own changed too, and the energies include that.", "The step C₂H₃O₂* + H* → AcOH uses up a cell's 2 remaining acidic H, so by itself it can take at most 2 of its 6 molecules, and only thins the layer.", "The layer is crowded, in that its weakest molecule gains 1.1 eV less than a lone one in r²SCAN+rVV10. Any one molecule's loss can relieve that, so a fast loss may only thin the layer."]}}, "loss_by_H₂": {"equation": "C₂H₃O₂* + H₂ → AcOH + H*", "doubts": ["Some of these results are doubtful; see the notes after them."], "reaction_energy_with_the_by_product_in_the_gas_eV": {"r²SCAN+rVV10": 1.91, "rev-vdW-DF2": 1.73, "optB88-vdW": 1.91, "HSE06-D3(BJ)": 1.75, "ωB97M-V": 1.89, "spread": "0.18 eV (9%)"}, "vibrations": "calculated", "log10_rate_per_molecule_per_second": {"r²SCAN+rVV10": [-15.1, -7.9], "rev-vdW-DF2": [-13.1, -9.7, -7.6], "optB88-vdW": [-15.1, -8.0], "HSE06-D3(BJ)": [-13.2, -9.6, -7.5], "ωB97M-V": [-15.0, -11.1, -8.8]}, "notes_on_the_results": {"doubts": ["The layer is crowded, in that its weakest molecule gains 1.1 eV less than a lone one in r²SCAN+rVV10. Any one molecule's loss can relieve that, so a fast loss may only thin the layer."]}}, "notes_on_the_results": {"doubts": ["At 200 °C, with the inhibitor at 100 Pa and what it gives off at 0.1 Pa, this layer's free energy is up to 0.5 eV a cell above that of a layer of 4 molecules, by r²SCAN+rVV10 and a lone molecule's thermal terms. So it would fill only with more of the inhibitor, or less of that gas."]}}}, "precursor_on_a_full_layer": {"TiN(100)": {"not_searched": ["The clean face's reaction Mo(PhEt)₂ → C₁₆H₁₉Mo* + H*, by C–H scission, with the H going to the face's N wasn't searched here.", "The products of scission of one of its C–H bonds on the face's metal atoms didn't keep their bonds as DFT relaxed them."], "whole_molecule": {"held_by": "no bond or hydrogen bond, going by distances", "shortest_distances_Å": {"its Mo to an inhibitor's H": 3.18}, "height_of_its_Mo_above_the_undisturbed_layer's_highest_heavy_atom_Å": 3.0, "bader_charge_of_the_bound_molecule_e": 0.07, "binding_energy_eV": {"r²SCAN+rVV10": -0.6, "rev-vdW-DF2": -0.4, "optB88-vdW": -0.74, "spread": "0.34 eV (57%)"}, "vibrations": "estimated", "desorption": {"log10_rate_constant_per_second": {"r²SCAN+rVV10": [12.7, "at once", "at once"], "rev-vdW-DF2": ["at once", "at once", "at once"], "optB88-vdW": [11.0, 12.4, "at once"]}}}, "fastest_reaction_by_r²SCAN+rVV10_at_250_C": {"equation": "[C₂H₃O₂]* + Mo(PhEt)₂ → [C₂H₃O₂]Mo(PhEt)* + PhEt, where the inhibitor's group is in square brackets", "doubts": ["Some of these results are doubtful; see the notes after them."], "sort": "an attack at a lone pair of the inhibitor's O", "lengths_at_its_top_Å": {"Mo–C, parting": 2.21, "Mo–O, forming": 2.96}, "reaction_energy_with_the_by_product_in_the_gas_eV": {"r²SCAN+rVV10": 2.01, "rev-vdW-DF2": 2.2, "optB88-vdW": 1.96, "spread": "0.24 eV (12%)"}, "desorption_barrier_of_the_by_product_eV": {"r²SCAN+rVV10": 0.48, "rev-vdW-DF2": 0.39, "optB88-vdW": 0.61, "spread": "0.22 eV (46%)"}, "vibrations": "estimated", "log10_prefactor_per_second_at_250_C": 13.1, "notes_on_the_results": {"doubts": ["Its saddle wasn't followed down to the reactants and the products."]}}}, "Al₂O₃": {"not_searched": ["The clean face's reaction Mo(PhEt)₂ → Mo(PhEt)* + PhEt wasn't searched here."], "whole_molecule": {"held_by": "no bond or hydrogen bond, going by distances", "shortest_distances_Å": {"its H to an inhibitor's O": 2.3}, "height_of_its_Mo_above_the_undisturbed_layer's_highest_heavy_atom_Å": 2.8, "bader_charge_of_the_bound_molecule_e": 0.02, "binding_energy_eV": {"r²SCAN+rVV10": -0.8, "rev-vdW-DF2": -0.67, "optB88-vdW": -1.01, "HSE06-D3(BJ)": -0.79, "spread": "0.34 eV (42%)"}, "vibrations": "estimated", "desorption": {"log10_prefactor_per_second_at_250_C": 18.4, "log10_rate_constant_per_second": {"r²SCAN+rVV10": [10.3, 11.8, 12.9], "rev-vdW-DF2": [11.8, "at once", "at once"], "optB88-vdW": [7.7, 9.8, 11.2], "HSE06-D3(BJ)": [10.4, 11.9, 13.0], "spread": [4.1, null, null]}}}, "fastest_reaction_by_r²SCAN+rVV10_at_250_C": {"equation": "[C₂H₃O₂]* + Mo(PhEt)₂ → [C₂H₃O₂]Mo(PhEt)* + PhEt, where the inhibitor's group is in square brackets", "doubts": ["Some of these results are doubtful; see the notes after them."], "sort": "an attack at a lone pair of the inhibitor's O", "lengths_at_its_top_Å": {"Mo–C, parting": 2.43, "Mo–O, forming": 2.68}, "reaction_energy_with_the_by_product_in_the_gas_eV": {"r²SCAN+rVV10": 0.98, "rev-vdW-DF2": 1.11, "optB88-vdW": 0.79, "HSE06-D3(BJ)": 1.19, "spread": "0.40 eV (41%)"}, "vibrations": "calculated and estimated", "log10_prefactor_per_second_at_250_C": 13.0, "notes_on_the_results": {"doubts": ["Its saddle wasn't followed down to the reactants and the products.", "In the learned potential its products didn't keep the equation's bonds while they lay together on the surface, so only their energy apart is given.", "The search met a form of the layer that lies 0.28 eV below the one that it was given, and its energies count from that."]}}, "other_reactions": [{"equation": "O–H* + Mo(PhEt)₂ → O–Mo(PhEt)(PhEt·H)*", "doubts": ["Some of these results are doubtful; see the notes after them."], "r²SCAN+rVV10": {"reaction_energy_eV": 2.41}, "notes_on_the_results": {"doubts": ["Its saddle wasn't followed down to the reactants and the products.", "The search met a form of the layer that lies 0.28 eV below the one that it was given, and its energies count from that.", "The search moved inhibitors by up to 2.6 Å across the face, and the energies include that. No barrier to those moves was calculated, so the layer may block more than this shows.", "Other bonds changed too, or an inhibitor was pushed up, and the energies include that."]}}], "notes_on_the_results": {"doubts": ["The search met a form of the layer that lies 0.28 eV below the one that it was given, and its energies count from that."]}}}, "precursor_on_a_layer_with_one_molecule_missing": {"TiN(100)": {"not_searched": ["The clean face's reaction Mo(PhEt)₂ → C₁₆H₁₉Mo* + H*, by C–H scission, with the H going to the face's N wasn't searched here.", "The products of scission of one of its C–H bonds on the face's metal atoms didn't keep their bonds as DFT relaxed them."], "whole_molecule": {"held_by": "no bond or hydrogen bond, going by distances", "shortest_distances_Å": {"its H to the face's Ti": 3.13}, "height_of_its_Mo_above_the_undisturbed_layer's_highest_heavy_atom_Å": 1.8, "bader_charge_of_the_bound_molecule_e": 0.16, "binding_energy_eV": {"r²SCAN+rVV10": -1.07, "rev-vdW-DF2": -0.84, "optB88-vdW": -1.29, "spread": "0.45 eV (42%)"}, "vibrations": "estimated", "desorption": {"log10_prefactor_per_second_at_250_C": 18.4, "log10_rate_constant_per_second": {"r²SCAN+rVV10": [7.0], "rev-vdW-DF2": [9.7, 11.4, 12.5], "optB88-vdW": [4.5, 7.2, 8.9]}}}}, "Al₂O₃": {"doubts": ["Some of these results are doubtful; see the notes after them."], "not_searched": ["The clean face's reaction Mo(PhEt)₂ → Mo(PhEt)* + PhEt wasn't searched here."], "whole_molecule": {"held_by": "no bond or hydrogen bond, going by distances", "shortest_distances_Å": {"its H to an inhibitor's O": 2.28}, "height_of_its_Mo_above_the_undisturbed_layer's_highest_heavy_atom_Å": 1.5, "bader_charge_of_the_bound_molecule_e": 0.02, "binding_energy_eV": {"r²SCAN+rVV10": -0.84, "rev-vdW-DF2": -0.74, "optB88-vdW": -1.1, "HSE06-D3(BJ)": -0.92, "spread": "0.36 eV (43%)"}, "vibrations": "estimated", "desorption": {"log10_prefactor_per_second_at_250_C": 18.4, "log10_rate_constant_per_second": {"r²SCAN+rVV10": [9.8, 11.4, 12.6], "rev-vdW-DF2": [10.9, 12.4, "at once"], "optB88-vdW": [6.6, 8.9, 10.4], "HSE06-D3(BJ)": [8.8, 11.9]}}}, "fastest_reaction_by_r²SCAN+rVV10_at_250_C": {"equation": "[C₂H₃O₂]* + Mo(PhEt)₂ → [C₂H₃O₂]Mo(PhEt)* + PhEt, where the inhibitor's group is in square brackets", "doubts": ["Its way in between the inhibitors wasn't followed all the way from the gas, and may have a higher point.", "Some of these results are doubtful; see the notes after them."], "sort": "an attack at a lone pair of the inhibitor's O", "lengths_at_its_top_Å": {"Mo–C, parting": 2.44, "Mo–O, forming": 2.62}, "reaction_energy_with_the_by_product_in_the_gas_eV": {"r²SCAN+rVV10": 1.15, "rev-vdW-DF2": 1.19, "optB88-vdW": 0.9, "HSE06-D3(BJ)": 1.28, "spread": "0.38 eV (33%)"}, "vibrations": "calculated and estimated", "log10_prefactor_per_second_at_250_C": 13.3, "notes_on_the_results": {"doubts": ["Its saddle wasn't followed down to the reactants and the products.", "In the learned potential its products didn't keep the equation's bonds while they lay together on the surface, so only their energy apart is given.", "The search met a form of the layer that lies 0.45 eV below the one that it was given, and its energies count from that."]}}, "other_reactions": [{"equation": "O–H* + Mo(PhEt)₂ → O–Mo(PhEt)(PhEt·H)*", "doubts": ["Some of these results are doubtful; see the notes after them."], "r²SCAN+rVV10": {"reaction_energy_eV": 1.31}, "notes_on_the_results": {"doubts": ["At 250 °C its product mostly falls back.", "Its saddle wasn't followed down to the reactants and the products.", "The search met a form of the layer that lies 0.39 eV below the one that it was given, and its energies count from that.", "The search drew one of the face's own O atoms 2.1 Å up, and the energies include that. No barrier to that was calculated.", "The search drew one of the face's own O atoms 2.1 Å up in the products, and the energies include that. No barrier to that was calculated.", "Other bonds changed too, or an inhibitor was pushed up, and the energies include that."]}}], "notes_on_the_results": {"doubts": ["The bound precursor comes within 2.9 Å of its periodic image, so its energy includes that contact.", "The search met a form of the layer that lies 0.46 eV below the one that it was given, and its energies count from that."]}}}, "run_times": {"about": "Measured hours of all the calculations that this pair draws on, most of which other records share. A card is a GPU.", "programs": ["dft", "dft", "PET-MAD-S 1.6.0", "dft-python", "simple-dftd3 1.7"], "r²SCAN+rVV10": {"core_hours": 2925.0}, "rev-vdW-DF2": {"core_hours": 184.03}, "optB88-vdW": {"core_hours": 284.28}, "HSE06-D3(BJ)": {"core_hours": 28.6, "card_hours": 0.22}, "ωB97M-V": {"core_hours": 7.93, "card_hours": 0.24}, "searches, and other runs": {"core_hours": 1377.64, "card_hours": 0.43}}}